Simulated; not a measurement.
{"formula": "AuZn7", "space_group": "Fm-3m", "property": "relaxed structure and formation energy", "method": {"name": "r²SCAN", "program": "dft", "known_error": "On alloys and other crystals with few anions or none in our tests, it missed measured formation enthalpies by 0.05 eV per atom and volumes by 1.5% on average. Its competing phases and elements may have used any of our builds. Put on one zero, their energies agreed within 0.13 meV per atom in nine of ten, but about one magnetic run in fifty ended in another state."}, "notes": ["A learned potential took the relaxation's first steps, and DFT finished it. No distortion of lower symmetry was looked for, except any that an order of spins or orbitals brings, so the crystal may be unstable against one.", "The values with spin–orbit coupling rest on a further run, with no atom moved. All the others leave it out.", "The hull is built from a list of measured and predicted phases of these elements, in the same method. Most of those were relaxed by a learned potential and then loosely by DFT, which in a few left the potential's cell as it was.", "In our tests the cohesive energies of 22 transition metals missed by 0.4 eV per atom on average, and a compound carries its elements' errors in proportion.", "The states at the Fermi level are averaged over about 0.1 eV.", "A label such as Zn1 counts that element's sites, in the structure's order.", "The formation energy is relative to fcc Au and hcp Zn.", "Our list of phases has no other structure of this formula, so none was compared."], "values": {"formation_energy_eV_per_atom": -0.032, "energy_above_hull_meV_per_atom": 58, "cohesive_energy_eV_per_atom": 1.75, "band_gap_eV": 0.0, "states_at_fermi_level_per_eV_per_atom": 0.31, "unenhanced_sommerfeld_coefficient_mJ_per_K2_per_mol_of_atoms": 0.73, "density_g_per_cm3": 9.3, "volume_Å3_per_atom": 14.61, "magnetic_order": "none", "formation_energy_with_spin_orbit_eV_per_atom": -0.037, "band_gap_with_spin_orbit_eV": 0.0, "states_at_fermi_level_with_spin_orbit_per_eV_per_atom": 0.31, "dimensions_of_bonding": 3, "is_polar": false, "nearest_neighbours_Å": {"Au–Zn": 2.74, "Zn–Zn": 2.74}, "neighbours": {"Au": "12 Zn at 2.74 Å [cuboctahedron]", "Zn1": "12 Zn at 2.74 Å [cuboctahedron]", "Zn2": "2 Au at 2.74 Å and 10 Zn at 2.74 Å [cuboctahedron]"}, "lowest_mixture_of_other_formulas": [{"formula": "AuZn3", "space_group": "Pm-3n", "share_of_atoms": 0.5, "formation_energy_eV_per_atom": -0.18, "structure_is_from": "the Materials Project"}, {"formula": "Zn", "share_of_atoms": 0.5}], "energy_above_that_mixture_meV_per_atom": 58}, "structure": {"cell": {"a": 7.761}, "sites": [["Au", "4a", 0, 0, 0], ["Zn", "4b", 0.5, 0.5, 0.5], ["Zn", "24d", 0, 0.25, 0.25]], "relaxed_in": "r²SCAN", "before_relaxation": {"source": "a calculated one from the Alexandria database", "space_group": "Fm-3m", "cell": {"a": 7.891}, "sites": [["Au", "4a", 0, 0, 0], ["Zn", "4b", 0.5, 0.5, 0.5], ["Zn", "24d", 0, 0.25, 0.25]]}}, "notes_on_the_results": {"notes": ["The relaxed crystal is itself among the listed phases, one from Alexandria.", "No lower state came from starting with parallel spins."]}, "run_times": {"relaxation_and_ground_state": ["The learned potential PET-MAD, first guess at the structure, which DFT may not use (8 atoms): 9 s on 4 vCPUs (Intel Xeon).", "r²SCAN single point, 5 runs (8 atoms): from 6 s (7×7×7 k-mesh, light settings) to 9 s (9×9×9 k-mesh) on 4 vCPUs (AMD EPYC), summing to 39 s.", "r²SCAN relaxation (8 atoms, 7×7×7 k-mesh, 4 steps): 9 s on 4 vCPUs (AMD EPYC).", "r²SCAN single point with band energies (8 atoms, 7×7×7 k-mesh, bands at 72 k-points): 11 s on 4 vCPUs (AMD EPYC).", "r²SCAN single point with density of states (8 atoms, 6×6×6 k-mesh, 12×12×12 k-mesh for the density of states): 11 s on 4 vCPUs (AMD EPYC).", "r²SCAN+SOC single point with density of states (8 atoms, 6×6×6 k-mesh, 12×12×12 k-mesh for the density of states): 11 s on 16 vCPUs (AMD EPYC).", "Together these used 8.2 vCPU-minutes."]}}